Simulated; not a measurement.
{"formula": "Sb2SeS2", "space_group": "R-3m", "property": "refractive index and optical absorption", "method": {"name": "r²SCAN+rVV10 by independent particles, moved to HSE06's gap, without excitons, local fields, phonons or spin–orbit coupling", "program": "dft", "known_error": "In our tests on 54 crystals with direct gaps over 1.2 eV, it missed the refractive index measured below the gap by 3% on average, while Abbe numbers were about a quarter too high, and absorption near the edge was often only half the measured."}, "notes": ["Local fields would lower the index and the absorption most for light polarised perpendicular to its layers. In our tests on four layered semiconductors, that index less the one within the layers was 0.2 to 0.6 too high, so a large birefringence may be half the real one, and a small one many times too small or of the wrong sign. If p, d or f levels of Sb form a band edge, spin–orbit coupling mixes them, which can brighten a weak or forbidden transition, though not one that parity forbids, and can shrink the spread between polarisations.", "The remaining notes are on the crystal's structure and ground state.", "Without spin–orbit coupling, a narrow gap in r²SCAN+rVV10 of a compound of Sb, Te, Hg or Tl can be too wide as well as too narrow.", "With spin–orbit coupling a gap in r²SCAN+rVV10 is usually too narrow, so it needn't be nearer the real one than the gap without."], "caution": "Some of these results are doubtful; see the notes after them.", "values": {"refractive_index_at_long_wavelengths": 4.34, "electronic_permittivity": 18.8, "refractive_index_at_589_nm": 5.53, "refractive_index_at_589_nm_by_polarisation": {"across c": 5.98, "along c": 4.51}, "birefringence_at_long_wavelengths": 0.292, "birefringence_at_589_nm": 1.471, "abbe_number": null, "onset_of_direct_absorption_at_1_per_μm_eV": 1.23, "onset_above_band_gap_eV": 0.35, "onset_of_direct_absorption_at_10_per_μm_eV": 1.6, "direct_absorption_at_589_nm_per_μm": 40, "efficiency_of_an_ideal_solar_cell_0.5_μm_thick_by_direct_absorption_percent": 23.0}, "structure": {"cell": {"a": 3.938, "c": 28.29}, "sites": [["Sb", "6c", 0, 0, 0.4013], ["Se", "3a", 0, 0, 0], ["S", "6c", 0, 0, 0.2158]], "relaxed_in": "r²SCAN+rVV10", "starting_structure": "a calculated one from the Open Quantum Materials Database"}, "ground_state": {"method": "r²SCAN+rVV10", "program": "dft", "energy_above_hull_meV_per_atom": 76, "magnetic_order": "none"}, "notes_on_the_results": {"notes": ["Every transition is moved up by 0.23 eV, which makes the least direct gap 0.88 eV, as in HSE06. That is also its band gap.", "The transition across r²SCAN+rVV10's least direct gap, at Γ, is weak: its Kane energy 2|p|²/m is 0.27 eV, as a mean over polarisations (0.00 across c and 0.82 along c). The first transition at that point whose mean Kane energy is 1 eV or more lies 0.87 eV higher.", "Direct absorption that is under 1 per μm, but can still matter in a thick piece, begins at the least direct gap of 0.88 eV.", "Some polarisation reaches 1 per μm at 1.11 eV, and at 1.25 eV all of them do, a spread of 0.14 eV. By axis, it is first reached at 1.25 eV across c and 1.11 eV along c.", "Up to 8 eV, the mean ε₂, smoothed, has peaks of 36 at 3.1 eV and 4.1 at 6.4 eV.", "Light of 589 nm lies above the direct gap, so the index there is the real part of a complex one, which we haven't tested and which can change fast with the wavelength. The mean index doesn't rise from 656 nm to 486, where it is 5.58 and 5.13, so it has no Abbe number.", "Sunlight (AM1.5G) offers 52.1 mA/cm² above the band gap of 0.88 eV, of which a film 500 nm thick on a mirror, with no reflection at its front, absorbs 42.5. With only the radiative loss of a perfect absorber with that gap, a film's efficiency would be 23.0%.", "Spin–orbit coupling, which is left out, narrows the least direct gap by 0.12 eV, and may move the onsets by as much.", "The onsets share the error of HSE06's gap. In our tests on 27 semiconductors to which it gave under 1 eV, HSE06 missed the measured gap by 0.2 eV on average."]}, "run_times": {"this_property": ["HSE06 single point with band energies (5 atoms, 121 k-points, bands at 5 k-points): 34 s on 16 vCPUs (AMD EPYC).", "r²SCAN+rVV10 single point with independent-particle optics, 2 runs (5 atoms, 338 k-points): 10 s (1 k-point for the optics, 9 empty bands) and 7.3 min (24 empty bands) on 4 vCPUs (AMD EPYC).", "Together these used 39 vCPU-minutes."]}}